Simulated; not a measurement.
{"formula": "Mg3Pt5", "space_group": "Pbam", "property": "electric field gradients and quadrupole couplings", "method": {"name": "r²SCAN", "program": "dft", "known_error": "These runs use's own PAW data, which differ from the ground state's."}, "notes": ["The gradients are for atoms at rest. Vzz is the tensor's principal value of largest size. A coupling is the size of eQVzz/h, for the isotope's tabulated quadrupole moment Q (Stone, IAEA, INDC(NDS)-0833, 2021). A site's number counts its element's sites in the structure's order.", "Spin–orbit coupling is left out, which can move the gradients at and beside Pt. In our tests it moved some heavy elements' by next to nothing, and Bi's in Bi₂Se₃ by over half."], "caution": "Some of these results are doubtful; see the notes after them.", "values": {"sites": {"Mg1": {"Vzz_1e21_V_per_m2": 1.09, "asymmetry": 0.86, "isotope": "25Mg", "quadrupole_coupling_size_MHz": 5.26, "highest_NQR_line_MHz": 1.42}, "Mg2": {"Vzz_1e21_V_per_m2": -0.32, "asymmetry": 0.09, "isotope": "25Mg", "quadrupole_coupling_size_MHz": 1.55, "highest_NQR_line_MHz": 0.463}, "Pt1": {"Vzz_1e21_V_per_m2": 15.4, "asymmetry": 0.34, "Vzz_axis": "at 33° to its shortest bond (to Mg)"}, "Pt2": {"Vzz_1e21_V_per_m2": -9.52, "asymmetry": 0.29, "Vzz_axis": "at 52° to its shortest bond (to Mg)"}, "Pt3": {"Vzz_1e21_V_per_m2": 12.6, "asymmetry": 0.73, "Vzz_axis": "at 48° to its shortest bond (to Mg)"}}}, "structure": {"cell": {"a": 5.512, "b": 11.081, "c": 4.022}, "sites": [["Mg", "2a", 0, 0, 0], ["Mg", "4h", 0.2183, 0.365, 0.5], ["Pt", "2c", 0, 0.5, 0], ["Pt", "4g", 0.0237, 0.7534, 0], ["Pt", "4h", 0.2273, 0.1167, 0.5]], "relaxed_in": "r²SCAN", "starting_structure": "a guess, made by putting other elements into another crystal's structure, and relaxing or resizing it with learned potentials"}, "ground_state": {"method": "r²SCAN", "program": "dft", "energy_above_hull_meV_per_atom": 16, "magnetic_order": "none"}, "notes_on_the_results": {"notes": ["By Löwdin's projections in the DFT code, Pt1's d orbitals hold 9.26 electrons, and dxy + dx²−y² − (dxz + dyz)/2 − dz² is −0.16, with z along the axis of Vzz; Pt2's d orbitals hold 9.24 electrons, and dxy + dx²−y² − (dxz + dyz)/2 − dz² is +0.13, with z along the axis of Vzz; Pt3's d orbitals hold 9.27 electrons, and dxy + dx²−y² − (dxz + dyz)/2 − dz² is −0.10, with z along the axis of Vzz. These counts move charge from anions to cations, so they compare only between sites with like neighbours, and to about 0.03 electron. A positive imbalance makes Vzz more positive, but uneven p orbitals, which aren't counted, often outweigh it.", "The gradient at Pt1, Pt2 and Pt3 is what is left of large parts that cancel.", "At Mg1 and Mg2, a coarser mesh of k-points may change the gradient by up to a quarter, or by 0.04 × 10²¹ V/m² where it is small.", "We haven't compared a gradient at Pt1, Pt2 and Pt3 with measurement, so the known error doesn't cover it.", "Where the asymmetry is near 1, Vzz's sign and axis say little.", "The remaining notes are on the crystal's structure and ground state.", "Another structure of this formula, one from Alexandria in space group Cmmm, lies 15 meV per atom below the crystal."]}, "run_times": {"this_property": ["r²SCAN single point with electric field gradients (16 atoms, 704 k-points): 2.0 min on 4 vCPUs (Intel Xeon).", "r²SCAN single point with electric field gradients on a coarser k-mesh as a check (16 atoms, 378 k-points): 2.7 min on 4 vCPUs (Intel Xeon).", "r²SCAN single point (16 atoms, 378 k-points): 30 s on 16 vCPUs (Intel Xeon).", "Together these used 27 vCPU-minutes."]}}